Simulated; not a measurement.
{"formula": "RhPt2Zn", "space_group": "P4/mmm", "property": "relaxed structure and formation energy", "method": {"name": "r²SCAN", "program": "our DFT code", "known_error": "On alloys and other crystals with few anions or none in our tests, it missed measured formation enthalpies by 0.05 eV per atom and volumes by 1.5% on average. Its competing phases and elements may have used any of our builds. Put on one zero, their energies agreed within 0.13 meV per atom in nine of ten, but about one magnetic run in fifty ended in another state."}, "notes": ["A learned potential took the relaxation's first steps, and DFT finished it. No distortion of lower symmetry was looked for, except any that an order of spins or orbitals brings, so the crystal may be unstable against one.", "The values with spin–orbit coupling rest on a further run, with no atom moved and the spins started along c. All the others leave it out. In our tests on six compounds, our DFT code and VASP differed by 0.01 eV per atom on average in the coupling's effect on the formation energy.", "The hull is built from a list of measured and predicted phases of these elements, in the same method. Most of those were relaxed by a learned potential and then loosely by DFT, which in a few left the potential's cell as it was.", "In our tests the cohesive energies of 22 transition metals missed by 0.4 eV per atom on average, and a compound carries its elements' errors in proportion.", "The states at the Fermi level are averaged over about 0.1 eV.", "The formation energy is relative to fcc Rh, fcc Pt and hcp Zn.", "The magnetic orders were compared without spin–orbit coupling, which is strong on Rh, and can change which is lowest.", "r²SCAN can give a metal moments that are too large, or that the real one lacks, and can choose the wrong order."], "structure": {"cell": {"a": 2.762, "c": 7.576}, "sites": [["Rh", "1a", 0, 0, 0], ["Pt", "2h", 0.5, 0.5, 0.2578], ["Zn", "1b", 0, 0, 0.5]], "relaxed_in": "r²SCAN", "before_relaxation": {"source": "a calculated one from the Alexandria database", "space_group": "P4/mmm", "cell": {"a": 2.78, "c": 7.673}, "sites": [["Rh", "1a", 0, 0, 0], ["Pt", "2h", 0.5, 0.5, 0.2564], ["Zn", "1b", 0, 0, 0.5]]}}, "values": {"formation_energy_eV_per_atom": -0.304, "energy_above_hull_meV_per_atom": 40, "cohesive_energy_eV_per_atom": 4.87, "band_gap_eV": 0.0, "states_at_fermi_level_per_eV_per_atom": 0.57, "unenhanced_sommerfeld_coefficient_mJ_per_K2_per_mol_of_atoms": 1.35, "density_g_per_cm3": 16.05, "volume_Å3_per_atom": 14.45, "magnetic_order": "antiferromagnetic", "kind_of_order_is_decided_in_this_method": true, "net_moment_μB_per_formula_unit": 0.0, "formation_energy_with_spin_orbit_eV_per_atom": -0.288, "band_gap_with_spin_orbit_eV": 0.0, "states_at_fermi_level_with_spin_orbit_per_eV_per_atom": 0.6, "dimensions_of_bonding": 3, "is_polar": false, "nearest_neighbours_Å": {"Pt–Zn": 2.68, "Rh–Pt": 2.76}, "neighbours": {"Rh": "8 Pt at 2.76 Å and 4 Rh at 2.76 Å [cuboctahedron]", "Pt": "4 Zn at 2.68 Å, 4 Rh at 2.76 Å and 4 Pt at 2.76 Å [cuboctahedron]", "Zn": "8 Pt at 2.68 Å and 4 Zn at 2.76 Å [cuboctahedron]"}, "shortest_distances_of_other_pairs_Å": {"Rh–Zn": 3.79}, "lowest_mixture_of_other_formulas": [{"formula": "Pt3Zn", "space_group": "Pm-3m", "share_of_atoms": 0.438, "formation_energy_eV_per_atom": -0.364, "structure_is_from": "the Materials Project"}, {"formula": "Rh8Pt", "space_group": "I4/mmm", "share_of_atoms": 0.281, "formation_energy_eV_per_atom": -0.012, "structure_is_from": "Alexandria"}, {"formula": "PtZn", "space_group": "P4/mmm", "share_of_atoms": 0.281, "formation_energy_eV_per_atom": -0.632, "structure_is_from": "the Materials Project"}], "energy_above_that_mixture_meV_per_atom": 36}, "notes_on_the_results": {"notes": ["The crystal lies 40 meV per atom above another structure of this formula, one from Alexandria in space group Cmmm. That structure has a formation energy of −0.345 eV per atom and 14.4 Å³ per atom, and is listed with 4 atoms in its primitive cell. On its own mesh of k-points, that structure's gap is zero in r²SCAN."]}, "run_times": {"relaxation_and_ground_state": ["The learned potential PET-MAD, first guess at the structure, which DFT may not use (4 atoms): 8 s on 4 vCPUs (AMD EPYC).", "Our DFT code, r²SCAN single point, 13 runs: from 7 s (4 atoms, 588 k-points, light settings) to 35 s (8 atoms, 300 k-points, spin-polarised, light settings) on 4 vCPUs (Intel Xeon), summing to 3.4 min.", "Our DFT code, r²SCAN single point, 4 runs (spin-polarised): from 5 s (16 atoms, 150 k-points, light settings) to 51 s (16 atoms, 320 k-points, light settings) on 16 vCPUs, summing to 86 s.", "Our DFT code, r²SCAN relaxation (4 atoms, 726 k-points, spin-polarised, 5 steps): 25 s on 4 vCPUs (Intel Xeon).", "Our DFT code, r²SCAN relaxation, 2 runs (spin-polarised): 8 s (4 atoms, 3,468 k-points, 5 steps) and 9 s (8 atoms, 1,734 k-points, 4 steps) on 16 vCPUs (AMD EPYC).", "Our DFT code, r²SCAN single point with band energies (8 atoms, 1,734 k-points, bands at 198 k-points, spin-polarised): 26 s on 16 vCPUs (Intel Xeon).", "Our DFT code, r²SCAN single point with density of states (8 atoms, 162 k-points, 1,296-point k-mesh for the density of states, spin-polarised): 14 s on 16 vCPUs (Intel Xeon).", "Our DFT code, r²SCAN+SOC single point with density of states (8 atoms, 162 k-points, 1,296-point k-mesh for the density of states): 49 s on 16 vCPUs (Intel Xeon).", "Together these used 67 vCPU-minutes."]}}